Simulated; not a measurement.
{"formula": "Cs2KMn3F12", "space_group": "C2/c", "property": "surface energy and band edges", "of": {"face": "(1 1 1)", "terminations": ["CsF (out of CsF2), with F at 0.26 Å, CsF (out of CsF2) at 0.45 Å and F at 0.69 Å beneath it as cut", "F (out of CsF2), with F (out of CsF2) at 0.36 Å and 2 F at 0.61 Å beneath it as cut"]}, "method": {"name": "r²SCAN+U (U = 1.7 eV on Mn) on a slab, with HSE06 for the band edges that are marked so", "program": "dft", "known_error": "Magnets with a gap are untested, and on ten faces of other crystals ionisation energies were on average 0.8 eV too low in r²SCAN and 0.4 eV off in HSE06, and up to 1.7 and 1.1 too low. No slab in those tests had a U."}, "notes": ["The slab was started in the crystal's magnetic order, and no other was tried at the face.", "The moments are sizes, for each element's outermost atoms, however deep those lie. Each is within a sphere whose radius is about 0.4 of its atom's shortest bond, so a change in that bond at the face changes the value by that alone.", "The cut isn't flat, but goes round some atoms.", "The cut breaks 17.0 Cs–F (2.96 to 3.62 Å), 5.4 K–F (2.64 to 3.04 Å) and 3.6 Mn–F (2.14 to 2.17 Å) bonds per nm², besides 0.9 Cs–F (3.65 Å) contacts, for the two new faces together.", "The slab's two sides differ, so its energy and stress are their means, and any pair of numbers is in the order of the terminations.", "In the slab's middle, the orbitals that have a U started from the crystal's own filling. Near its faces they went on from a thinner slab's, which had started from that too. The free atoms were slightly shaken. The outer ions' other fillings weren't searched, and one may lie lower.", "The slab is bare and stoichiometric. A learned potential (PET-OMat) chose its cut and starting positions, from which r²SCAN+U relaxed it, with its middle held. A reconstruction may have been missed.", "The remaining notes are on the crystal's structure and ground state.", "In our tests on five chlorides and bromides, the gap in r²SCAN with a U was up to 1.5 eV too narrow. We have tested no fluoride, whose gap may be several eV too narrow.", "r²SCAN+U can choose the wrong magnetic order, or give one to a crystal that really has none."], "caution": "Some of these results are doubtful; see the notes after them.", "values": {"mean_surface_energy_J_per_m2": 0.32, "ionisation_energy_eV": [6.25, 6.6], "electron_affinity_eV": [4.25, 4.6], "ionisation_energy_hse06_eV": [7.29, 7.64], "electron_affinity_hse06_eV": [3.58, 3.93], "mean_tensile_surface_stress_averaged_over_directions_N_per_m": 0.3, "outer_atoms_move_out_from_slab_middle_A": [{"F": -0.02, "Cs": -0.16}, {"F": -0.02}], "moment_within_spheres_of_topmost_atoms_μB": [{"Mn": 3.22}, {"Mn": 3.2}], "their_moment_within_spheres_in_the_crystal_μB": [{"Mn": 3.28}, {"Mn": 3.26}]}, "structure": {"cell": {"a": 13.145, "b": 7.61, "c": 12.611, "beta": 108.52}, "sites": [["Cs", "8f", 0.1912, 0.2135, 0.3244], ["K", "4e", 0, 0.7266, 0.25], ["Mn", "4a", 0, 0, 0], ["Mn", "4b", 0, 0.5, 0], ["Mn", "4c", 0.25, 0.25, 0], ["F", "8f", 0.0116, 0.0318, 0.146], ["F", "8f", 0.0519, 0.2327, 0.533], ["F", "8f", 0.0718, 0.4621, 0.1479], ["F", "8f", 0.1246, 0.4474, 0.9616], ["F", "8f", 0.164, 0.0773, 0.0354], ["F", "8f", 0.2015, 0.1842, 0.8526]], "relaxed_in": "r²SCAN+U (U = 1.7 eV on Mn)", "starting_structure": "a calculated one from the Materials Project", "slab": {"atoms": 108, "thickness_A": 16.0, "surface_cell": {"a": 7.59, "b": 14.73, "gamma": 88.7}}}, "ground_state": {"method": "r²SCAN+U", "program": "dft", "energy_above_hull_meV_per_atom": 0, "magnetic_order": "ferromagnetic", "kind_of_order_is_decided_in_this_method": false}, "notes_on_the_results": {"notes": ["Those differ slightly, which adds to the error of any difference between the runs, and can by itself fail a check.", "In HSE06 the crystal and the slab may have their open shells in different states, so its band edges are less sure.", "The remaining notes are on the crystal's structure and ground state.", "The magnetic order is undecided, since the lowest states are too close to rank with confidence."]}, "run_times": {"this_property": ["The learned potential PET-OMat, first guess at the structure, which DFT may not use (36 atoms): 9 s on 4 vCPUs (AMD EPYC).", "The learned potential PET-OMat, screening and relaxations of candidate slabs, 5 runs: from 1.8 min (at most 96 atoms, 1 face) to 6.0 min (at most 200 atoms, 7 faces) on 16 vCPUs, summing to 19 min.", "r²SCAN+U single point, 22 runs (spin-polarised): from 13 s (36 atoms, 24 k-points) to 11 min (144 atoms, 6 k-points, cell with vacuum) on 16 vCPUs, summing to 61 min.", "r²SCAN+U single point, 5 runs (108 atoms, spin-polarised, cell with vacuum): from 16 min to 34 min (both of those: 40 k-points) on 32 vCPUs (Intel Xeon), summing to 1.8 h.", "r²SCAN+U relaxation in a fixed cell, 6 runs (spin-polarised): from 74 s (36 atoms, 30 k-points, 5 steps) to 18 min (108 atoms, 6 k-points, cell with vacuum, 7 steps) on 16 vCPUs, summing to 31 min.", "r²SCAN+U single point with band energies, 3 runs (spin-polarised): from 16 s (36 atoms, 15 k-points, bands at 1 k-point) to 12 min (144 atoms, 6 k-points, bands at 17 k-points, cell with vacuum) on 16 vCPUs, summing to 18 min.", "HSE06 single point with band energies (36 atoms, 15 k-points, bands at 2 k-points, spin-polarised): 74 s on 32 vCPUs (Intel Xeon).", "HSE06 single point, 2 runs (72 atoms, 2 k-points, spin-polarised, cell with vacuum): 37 to 54 min each on 32 vCPUs (Intel Xeon).", "r²SCAN+U single point (72 atoms, 9 k-points, spin-polarised, cell with vacuum): 7.8 min on 16 vCPUs (AMD EPYC).", "r²SCAN+U single point (72 atoms, 64 k-points, spin-polarised, cell with vacuum): 47 min on 32 vCPUs (Intel Xeon).", "Together these used 169 vCPU-hours.", "These runs were for 8 cuts of its faces together."]}}